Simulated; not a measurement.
{"formula": "Pb3Bi2S6", "space_group": "Cmcm", "property": "relaxed structure and ground state", "method": {"name": "revPBE+D3", "program": "dft", "in_general": "The crystal is relaxed with density functional theory in a plane-wave PAW code, using revPBE+D3, with spin. That is revPBE, a GGA functional, with the D3(BJ) correction for dispersion forces. DFT starts from a learned potential's guess (PET-MAD or PET-OMat) where that lies near the starting structure, and from the starting structure too where the guess goes far. A few collinear magnetic orders are tried wherever a moment survives, and the relaxation keeps the starting symmetry unless such an order lowers it. All this is at 0 K, for perfectly ordered crystals, without zero-point energy, spin–orbit coupling or a Hubbard U.", "caveats": ["Spin–orbit coupling, which is left out, may narrow or close this gap. In our tests on 266 insulators with bismuth, pooled over methods from PBE and r²SCAN to hybrids and G₀W₀, it took 0.45 eV off the gap in the median, and up to 1.7.", "The real crystal has Pb and Bi mixed almost equally on two sites. This is an ordered model of it, with Bi on the one that it seems to prefer."]}, "structure": {"cell": {"a": 4.062, "b": 13.29, "c": 20.55}, "sites": [["Pb", "4c", 0, 0.1789, 0.25], ["Bi", "8f", 0, 0.0825, 0.6338], ["Pb", "8f", 0, 0.3554, 0.5452], ["S", "4a", 0, 0, 0], ["S", "4c", 0, 0.8285, 0.25], ["S", "8f", 0, 0.2751, 0.104], ["S", "8f", 0, 0.4479, 0.6656]], "relaxed_in": "revPBE+D3", "starting_structure": "a guess, made by exchanging Pb and Bi on two sites of an entry of the Crystallography Open Database", "before_relaxation": {"space_group": "Cmcm", "cell": {"a": 4.09, "b": 13.58, "c": 20.51}, "sites": [["Pb", "4c", 0, 0.1632, 0.25], ["Bi", "8f", 0, 0.082, 0.6428], ["Pb", "8f", 0, 0.3622, 0.5441], ["S", "4a", 0, 0, 0], ["S", "4c", 0, 0.81, 0.25], ["S", "8f", 0, 0.275, 0.087], ["S", "8f", 0, 0.457, 0.673]]}}, "values": {"volume_Å3_per_atom": 25.21, "density_g_per_cm3": 7.38, "formation_energy_eV_per_atom": -0.541, "band_gap_eV": 0.73, "least_direct_gap_eV": 0.73, "magnetic_order": "none"}, "notes_on_the_results": {"notes": ["Relaxed Pb₃Bi₂S₆: space group Cmcm, 22 atoms in the primitive cell, 25.21 Å³ per atom, 7.38 g/cm³", "Neighbours: Pb1 has 8 S (2 at 2.84, 4 at 3.16 and 2 at 3.26 Å). Bi has 6 S at 2.66 to 2.96 Å [BiS₆ octahedron, uneven bonds, angles 84 to 94°]. Pb2 has 6 S at 2.76 to 3.25 Å. S1 has 4 Pb at 2.95 Å and 2 Bi at 2.96 Å. S2 has 2 Bi at 2.66 Å and 2 Pb at 2.84 Å. S3 has 2 Bi at 2.84 Å and 4 Pb (2 at 2.93, 1 at 3.25 and 1 at 3.26 Å). S4 has 3 Pb (1 at 2.76 and 2 at 3.16 Å) and 2 Bi at 2.78 Å. The shortest Pb–Pb distance is 3.93 Å.", "DFT ends in this structure both from the starting structure and from a learned potential's guess.", "Formation energy: −0.541 eV per atom, from fcc Pb (space group Fm-3m), rhombohedral Bi (space group R-3m) and orthorhombic S₈ (space group Fddd).", "Magnetism: no moments survive from a start with parallel spins.", "Band gap (revPBE+D3): 0.73 eV, direct, at the zone-boundary point k = (0, 1, 0). Spin–orbit coupling, which is left out, may narrow or close this gap. In our tests on 266 insulators with bismuth, pooled over methods from PBE and r²SCAN to hybrids and G₀W₀, it took 0.45 eV off the gap in the median, and up to 1.7. Here k is in the reciprocal axes of the conventional cell."]}, "run_times": {"this_calculation": ["The learned potential PET-MAD, first guess at the structure, which DFT may not use (22 atoms): 9 s on 4 vCPUs (Intel Xeon).", "revPBE+D3 single point, 3 runs (22 atoms): from 15 s (24 k-points, spin-polarised) to 22 s (96 k-points) on 4 vCPUs (AMD EPYC), summing to 52 s.", "revPBE+D3 relaxation (22 atoms, 40 k-points, 8 steps): 11 s on 16 vCPUs (AMD EPYC).", "revPBE+D3 relaxation (22 atoms, 24 k-points, 8 steps): 28 s on 4 vCPUs (AMD EPYC).", "revPBE+D3 single point with band energies (22 atoms, 48 k-points, bands at 62 k-points): 22 s on 16 vCPUs (Intel Xeon).", "revPBE+D3 single point with band energies (22 atoms, 48 k-points, bands at 13 k-points): 20 s on 4 vCPUs (AMD EPYC).", "s-dftd3, D3 dispersion energies at several volumes (22 atoms): 1 s on 4 vCPUs (AMD EPYC).", "Together these used 16 vCPU-minutes."]}}